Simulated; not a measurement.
{"material": "P4/mmm TaRu(110) on P6₃/mmc C(0001)", "family": "joints between two conductors", "design": {"substrate": "C P6_3/mmc", "film": "TaRu", "fit": 1}, "method": "One abrupt interface between two stoichiometric slabs in vacuum, at 0 K, with the film strained to the substrate. Indices are on the axes of each space group's standard setting. Each crystal was relaxed beforehand in r²SCAN+rVV10 in VASP. The learned potential PET-MAD ranked its faces and endings, and with D3 chose the arrangement, and but for magnetic metals and some other magnets set the film's thinning and inner displacements and each slab's far face, which DFT holds as they are. r²SCAN+rVV10 in our DFT code (PAW, 480 eV, dipole correction) relaxed up to 6 Å on each side of the interface, and the same atoms of each slab alone, for up to three pairs of endings. The values are those of the pair with the highest work of separation less the cost of its two cuts, which is the potential's less what the bare slabs gain in DFT.", "check_against_measurements": {"summary": "The works were compared with published values for 30 pairs. The 6 pairs of solid elements, whose values rest on estimated surface energies, were 0.27 J/m² off (root mean square), but the 24 of a metal on a carbide, nitride or boride, mostly measured as liquid drops and then raised by 28% (the median by which the solid metals' calculated surface energies exceed their liquids' measured surface tensions), were 1.3 J/m² too high on average, and their differences hardly beat predicting none (1.15 against 1.26 J/m²). The work functions of 41 faces, nearly all of elements, were 0.31 eV off, and 0.11 eV too low on average. Works between other compounds, and the distance, are unchecked. About a fifth of the library was added after this comparison: most of its magnets, ordered alloys and semimetals, every crystal of over 24 atoms, and those with Pr, Nd or a noble gas.", "properties": {"work of separation": {"bar": "missed, with an error in a change of 1.18 J/m², against a bar of 0.45 and 1.44 for predicting no change", "least_change_taken_as_resolved": "1.45 J/m²"}, "contact potential": {"bar": "missed, with an error in a change of 0.41 eV, against a bar of 0.30 and 0.82 for predicting no change", "least_change_taken_as_resolved": "0.45 eV"}}}, "warnings": ["Nothing tests how far the two crystals would react in time, or whether this interface could be grown. Other faces, endings or oxygen contents can give very different values."], "caution": "Some of these results are doubtful; see the notes after them.", "substrate": {"formula": "C", "space_group": "P6_3/mmc", "lattice_lengths_A": [2.456, 2.456, 6.64], "face": "(0001)", "cells_in_the_ending": 1, "outer_planes_before_relaxing": "C₂, C₂ at 3.3 Å", "bare_work_function_eV": 4.28}, "film": {"formula": "TaRu", "space_group": "P4/mmm", "lattice_lengths_A": [3.042, 3.042, 3.378], "face": "(110)", "cells_in_the_ending": 1, "outer_planes_before_relaxing": "TaRu, TaRu at 2.2 Å", "on_the_relaxed_bare_face": "each element's outermost atom lies at a depth of 0.0 Å for Ta and 0.3 Å for Ru", "note": "The lattice lengths are the unstrained crystal's, and the bare levels the strained film's.", "bare_work_function_eV": 4.73}, "fit": "3 cells of TaRu(110) on 8 of C(0001), with [1-10] along [1-100], in 41.8 Å² and 100 atoms; the film is strained by −1.1% and −3.1% in the plane and +3.1% along its normal", "values": {"work_of_separation_J_per_m2": 0.9, "shortest_distance_across_A": 2.3, "contact_potential_eV": 0.45}, "standard_errors": {"contact_potential_eV": 0.25}, "definitions": {"work_of_separation_J_per_m2": "The energy to part the interface into two relaxed slabs, with the film still strained.", "shortest_distance_across_A": "The shortest distance between an atom of the substrate and one of the film.", "contact_potential_eV": "The film's work function less the substrate's, on the bare faces that join.", "standard_errors": "Rough allowances for tied endings, a field in a slab, charge in r²SCAN's bands or a semimetal's gap on the k-mesh. They aren't statistical, and leave out the method's own error."}, "search": ["the learned potential PET-MAD, with D3's dispersion, relaxed 32 placings, and has a work of separation of 0.92 J/m² for this one", "C ends, before relaxing and in one cell of its face, in C₂, C₂ at 3.3 Å", "TaRu ends, before relaxing and in one cell of its face, in TaRu, TaRu at 2.2 Å"], "other_endings": [], "bonding": "shortest distance across 2.30 Å (Ru–C, the film's atom first); contacts within 1.17 times their covalent radii and 0.7 Å of both atoms' shortest: Ru–C 9.6 per nm² at 2.30–2.34 Å, Ta–C 28.7 per nm² at 2.31–2.66 Å", "structure": {"cell_A": [[0.0, 4.254, 0.0], [-9.824, 0.0, 0.0], [0.0, 0.0, 38.4]], "symbols": "C C C C C C C C C C C C C C C C C C C C C C C C C C C C C C C C C C C C C C C C C C C C C C C C C C C C C C C C C C C C C C C C Ta Ru Ta Ru Ta Ru Ta Ru Ta Ru Ta Ru Ta Ru Ta Ru Ta Ru Ta Ru Ta Ru Ta Ru Ta Ru Ta Ru Ta Ru Ta Ru Ta Ru Ta Ru", "substrate_atoms": 64, "positions_from_the_learned_potential_A": [[-7.39, 4.25, 7.33], [-7.39, 1.41, 7.33], [-7.37, 4.25, 10.84], [-6.15, 0.71, 10.84], [-7.34, 0.03, 14.32], [-7.34, 1.44, 14.32], [-7.32, 0.01, 17.63], [-6.09, 0.71, 17.72], [-8.62, 2.12, 7.33], [-8.62, 3.54, 7.33], [-8.6, 2.12, 10.84], [-7.37, 2.83, 10.84], [-8.57, 2.15, 14.33], [-8.57, 3.57, 14.33], [-8.56, 2.13, 17.79], [-7.32, 2.84, 17.63], [-4.93, 4.25, 7.33], [-4.93, 1.41, 7.33], [-4.92, 4.25, 10.84], [-3.69, 0.71, 10.84], [-4.88, 0.03, 14.29], [-4.88, 1.44, 14.29], [-4.86, 0.0, 17.51], [-3.64, 0.71, 17.51], [-6.16, 2.12, 7.33], [-6.16, 3.54, 7.33], [-6.15, 2.12, 10.84], [-4.92, 2.83, 10.84], [-6.11, 2.15, 14.31], [-6.11, 3.57, 14.31], [-6.09, 2.14, 17.72], [-4.86, 2.85, 17.51], [-2.48, 4.25, 7.33], [-2.48, 1.41, 7.33], [-2.46, 4.25, 10.84], [-1.23, 0.71, 10.84], [-2.43, 0.03, 14.29], [-2.43, 1.44, 14.29], [-2.42, 0.0, 17.53], [-1.2, 0.71, 17.78], [-3.7, 2.12, 7.33], [-3.7, 3.54, 7.33], [-3.69, 2.12, 10.84], [-2.46, 2.83, 10.84], [-3.65, 2.15, 14.28], [-3.65, 3.57, 14.28], [-3.64, 2.14, 17.52], [-2.42, 2.85, 17.54], [-0.02, 4.25, 7.33], [-0.02, 1.41, 7.33], [-0.01, 4.25, 10.84], [-8.6, 0.71, 10.84], [-9.79, 0.03, 14.33], [-9.79, 1.44, 14.33], [-9.79, 0.0, 17.69], [-8.56, 0.72, 17.79], [-1.25, 2.12, 7.33], [-1.25, 3.54, 7.33], [-1.23, 2.12, 10.84], [-0.01, 2.83, 10.84], [-1.2, 2.15, 14.31], [-1.2, 3.57, 14.31], [-1.2, 2.14, 17.78], [-9.79, 2.84, 17.7], [-0.34, 1.42, 31.07], [-1.98, 3.55, 30.83], [-0.35, 3.55, 28.81], [-1.99, 1.42, 28.73], [-0.35, 1.42, 26.52], [-1.98, 3.55, 26.55], [-0.36, 3.54, 24.31], [-2.05, 1.42, 24.31], [-0.35, 1.42, 22.16], [-2.13, 3.54, 22.12], [-0.34, 3.55, 19.9], [-1.83, 1.42, 20.16], [-3.61, 1.42, 31.07], [-5.25, 3.55, 30.83], [-3.62, 3.55, 28.81], [-5.26, 1.42, 28.73], [-3.62, 1.42, 26.52], [-5.26, 3.55, 26.55], [-3.63, 3.54, 24.32], [-5.21, 1.42, 24.31], [-3.63, 1.42, 21.94], [-5.25, 3.54, 22.12], [-3.64, 3.54, 19.56], [-5.41, 1.42, 20.16], [-6.89, 1.42, 31.07], [-8.53, 3.55, 30.83], [-6.9, 3.55, 28.81], [-8.54, 1.42, 28.73], [-6.9, 1.42, 26.52], [-8.53, 3.55, 26.55], [-6.88, 3.54, 24.37], [-8.52, 1.42, 24.35], [-6.89, 1.42, 22.15], [-8.43, 3.55, 22.16], [-6.89, 3.55, 19.81], [-8.52, 1.42, 20.19]], "relaxed_positions_A": [[-7.39, 4.25, 7.33], [-7.39, 1.41, 7.33], [-7.37, 4.25, 10.84], [-6.15, 0.71, 10.84], [-7.38, 0.09, 14.22], [-7.37, 1.51, 14.22], [-7.39, 0.01, 17.55], [-6.16, 0.71, 17.55], [-8.62, 2.12, 7.33], [-8.62, 3.54, 7.33], [-8.6, 2.12, 10.84], [-7.37, 2.83, 10.84], [-8.6, 2.22, 14.25], [-8.6, 3.63, 14.25], [-8.62, 2.14, 17.85], [-7.39, 2.84, 17.55], [-4.93, 4.25, 7.33], [-4.93, 1.41, 7.33], [-4.92, 4.25, 10.84], [-3.69, 0.71, 10.84], [-4.92, 0.09, 14.16], [-4.92, 1.51, 14.16], [-4.92, -0.0, 17.32], [-3.7, 0.72, 17.29], [-6.16, 2.12, 7.33], [-6.16, 3.54, 7.33], [-6.15, 2.12, 10.84], [-4.92, 2.83, 10.84], [-6.15, 2.22, 14.19], [-6.15, 3.64, 14.19], [-6.16, 2.14, 17.55], [-4.92, 2.85, 17.32], [-2.48, 4.25, 7.33], [-2.48, 1.41, 7.33], [-2.46, 4.25, 10.84], [-1.23, 0.71, 10.84], [-2.46, 0.09, 14.18], [-2.46, 1.51, 14.18], [-2.48, -0.0, 17.42], [-1.29, 0.71, 17.8], [-3.7, 2.12, 7.33], [-3.7, 3.54, 7.33], [-3.69, 2.12, 10.84], [-2.46, 2.83, 10.84], [-3.69, 2.22, 14.15], [-3.69, 3.64, 14.15], [-3.7, 2.13, 17.3], [-2.48, 2.85, 17.42], [-0.02, 4.25, 7.33], [-0.02, 1.41, 7.33], [-0.01, 4.25, 10.84], [-8.6, 0.71, 10.84], [-9.83, 0.09, 14.25], [-9.83, 1.51, 14.25], [-9.87, -0.01, 17.77], [-8.62, 0.71, 17.85], [-1.25, 2.12, 7.33], [-1.25, 3.54, 7.33], [-1.23, 2.12, 10.84], [-0.01, 2.83, 10.84], [-1.24, 2.22, 14.22], [-1.24, 3.64, 14.22], [-1.29, 2.13, 17.8], [-9.87, 2.85, 17.77], [-0.27, 1.42, 30.97], [-1.91, 3.54, 30.74], [-0.28, 3.54, 28.71], [-1.92, 1.42, 28.64], [-0.28, 1.41, 26.43], [-1.92, 3.54, 26.46], [-0.3, 3.54, 24.15], [-2.16, 1.42, 24.22], [-0.3, 1.42, 22.26], [-2.16, 3.54, 22.01], [-0.28, 3.54, 20.14], [-1.78, 1.42, 19.97], [-3.55, 1.42, 30.97], [-5.18, 3.54, 30.74], [-3.56, 3.54, 28.71], [-5.2, 1.42, 28.64], [-3.55, 1.41, 26.43], [-5.19, 3.54, 26.46], [-3.59, 3.54, 24.21], [-5.18, 1.42, 24.22], [-3.58, 1.42, 21.84], [-5.21, 3.54, 22.04], [-3.68, 3.54, 19.33], [-5.29, 1.42, 20.01], [-6.82, 1.42, 30.97], [-8.46, 3.54, 30.74], [-6.83, 3.54, 28.71], [-8.47, 1.42, 28.64], [-6.83, 1.41, 26.43], [-8.47, 3.54, 26.46], [-6.79, 3.54, 24.27], [-8.27, 1.42, 24.26], [-6.8, 1.42, 22.0], [-8.24, 3.54, 22.08], [-6.86, 3.54, 19.69], [-8.5, 1.42, 20.04]], "largest_force_eV_per_A": 0.067}, "notes_on_the_results": {"warnings": ["C has few states at its Fermi level, which its faces, strain or doping can therefore move, and it's calculated without spin–orbit coupling. On this k-mesh its slab shows a gap of 0.49 eV, within which that level is unsure, and the standard errors allow half of it."]}, "run_times": ["structure search with the learned potential PET-MAD and D3 (100 atoms): 437 s on 16 vCPUs (AMD EPYC).", "r²SCAN+rVV10 relaxation of a slab in our DFT code, 3 runs (36 to 100 atoms): 30 to 389 s each on 16 vCPUs (AMD EPYC, Intel Xeon).", "r²SCAN+rVV10 single point of a slab in our DFT code (100 atoms): 479 s on 60 vCPUs (Intel Xeon).", "r²SCAN+rVV10 single point of a slab in our DFT code, 2 runs (36 to 64 atoms): 62 to 109 s each on 16 vCPUs (AMD EPYC)."]}